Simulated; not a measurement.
{"formula": "RhCuGa2", "space_group": "Cmme", "property": "surface energy and work function", "of": {"face": "(0 1 0)", "terminations": ["RhGa, with CuGa at 2.04 Å beneath it as cut", "CuGa, with RhGa at 2.04 Å beneath it as cut"]}, "method": {"name": "r²SCAN on a slab", "program": "dft", "known_error": "In our r²SCAN tests, work functions were 0.2 eV too low on average and up to 0.7 (37 faces of 16 crystals), and five elements' mean surface energies within 21% of measurement; compounds' are untested."}, "notes": ["The surface stress is rough: in our test on one face of a metal, it went from 0.8 to 1.9 N/m with the mesh and the thickness.", "The cut breaks 15.2 Cu–Ga (2.57 Å), 15.2 Ga–Ga (2.94 Å), 15.2 Rh–Cu (2.91 Å) and 15.2 Rh–Ga (2.59 Å) bonds per nm², for the two new faces together.", "The slab's two sides differ, so its energy and stress are their means, and any pair of numbers is in the order of the terminations.", "The slab is bare and stoichiometric. A learned potential (PET-OMat) chose its cut and starting positions, from which r²SCAN relaxed it, with its middle held. A reconstruction may have been missed, and no other thickness was tried."], "values": {"mean_surface_energy_J_per_m2": 1.51, "work_function_eV": [4.62, 4.62], "mean_tensile_surface_stress_averaged_over_directions_N_per_m": 2.8, "outer_atoms_move_out_from_slab_middle_A": [{"Rh": -0.14, "Ga": 0.08}, {"Cu": -0.1, "Ga": 0.13}]}, "structure": {"cell": {"a": 5.092, "b": 8.175, "c": 5.157}, "sites": [["Rh", "4g", 0, 0.25, 0.3174], ["Cu", "4a", 0.25, 0, 0], ["Ga", "4b", 0.25, 0, 0.5], ["Ga", "4g", 0, 0.25, 0.8266]], "relaxed_in": "r²SCAN", "starting_structure": "a calculated one, made by putting other elements into a structure from the Materials Project or the Crystallography Open Database and relaxing it with the learned potential PET-OMat", "slab": {"atoms": 24, "thickness_A": 12.3, "surface_cell": {"a": 5.09, "b": 5.16, "gamma": 90.0}}}, "ground_state": {"method": "r²SCAN", "program": "dft", "energy_above_hull_meV_per_atom": 0, "magnetic_order": "none"}, "run_times": {"this_property": ["The learned potential PET-OMat, first guess at the structure, which DFT may not use (8 atoms): 8 s on 4 vCPUs (Intel Xeon).", "The learned potential PET-OMat, screening and relaxations of candidate slabs, 3 runs (at most 112 atoms): from 17 s (1 face) to 2.4 min (13 faces) on 16 vCPUs, summing to 3.2 min.", "r²SCAN relaxation in a fixed cell, 5 runs (cell with vacuum): from 29 s to 72 s (both of those: 24 atoms, 56 k-points, 5 steps) on 16 vCPUs, summing to 4.3 min.", "r²SCAN single point, 9 runs: from 8 s (8 atoms, 1,872 k-points) to 2.9 min (48 atoms, 77 k-points, cell with vacuum) on 16 vCPUs, summing to 6.2 min.", "Together these used 3.7 vCPU-hours.", "These runs were for 5 cuts of its faces together."]}}